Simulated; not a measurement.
{"series": "H that leaves one passivated site, to end on a nearby anion (at H187, a dangling bond on C, backed by three Si) in a stack of SiO₂ on the polar faces of 4H-SiC, by the charge", "what_changes": "the charge", "about": "These values are gathered from the members' own records, and the series may have further members that aren't given here. A pair of members is compared in the methods that have both. The methods disagree on it if two put it in opposite orders, each by more than any stated margin, and it's otherwise too close to tell if one is within that margin. Signs are counted likewise. A percentage is null where the mean size is within the margin. Agreement between methods doesn't show that they're right.", "quantities": [{"quantity": "the reverse barrier, in eV", "methods_and_checks": [{"for": ["no added charge"], "about": "Plane-wave PAW DFT, with waves that fade out about a cutoff of 510 eV and end at 561, the one k-point (¼, ¼, ¼) and 0.01 eV of Gaussian smearing. A learned potential proposed each route, and r²SCAN and HSE06 each relaxed its ends and its elastic band, unless a member's note says otherwise. The other hybrids are single points on HSE06's path, and the other functionals on r²SCAN's. Each member has its own lowest route, so the partner atoms can differ, as well as what the series changes. A route has a start and an end. Each is this route's own local minimum, with the reactants or the products side by side, and their lowest form can lie well under it. Against 10 measured activation energies of H₂'s reaction with dangling bonds and of the H's loss, with zero-point terms, HSE06 was 0.35 eV off on average (16% of their size). That missed our marks, but beat predicting no change between like cases. The others' mean misses were: HISS 0.36 eV (17%), r²SCAN 0.39 eV (18%). At the Si and Ge of a channel, its barriers counted from H₂ in the gas were on average 0.33 eV too low (21%), and its energies to free an H atom 0.48 eV too high (18%). Some of the measured barriers count from H₂ dissolved in the oxide, which could move that first error by 0.1 eV (6%) either way. Those are all in Si, SiGe, SiC or SiO₂, and no other material's, passivant's or step's energy was checked."}, {"for": ["+1"], "about": "Plane-wave PAW DFT, with waves that fade out about a cutoff of 510 eV and end at 561, the one k-point (¼, ¼, ¼) and 0.01 eV of Gaussian smearing. A learned potential proposed each route, and r²SCAN and HSE06 each relaxed its ends and its elastic band, unless a member's note says otherwise. The other hybrids are single points on HSE06's path, and the other functionals on r²SCAN's. Each member has its own lowest route, so the partner atoms can differ, as well as what the series changes. A route has a start and an end. Each is this route's own local minimum, with the reactants or the products side by side, and their lowest form can lie well under it. Against 10 measured activation energies of H₂'s reaction with dangling bonds and of the H's loss, with zero-point terms, HSE06 was 0.35 eV off on average (16% of their size). That missed our marks, but beat predicting no change between like cases. The others' mean misses were: HISS 0.36 eV (17%), r²SCAN 0.39 eV (18%). At the Si and Ge of a channel, its barriers counted from H₂ in the gas were on average 0.33 eV too low (21%), and its energies to free an H atom 0.48 eV too high (18%). Some of the measured barriers count from H₂ dissolved in the oxide, which could move that first error by 0.1 eV (6%) either way. Those are all in Si, SiGe, SiC or SiO₂, and no other material's, passivant's or step's energy was checked. For SiO₂ on the polar faces of 4H-SiC, the HSE06 barrier for holes from 4H-SiC into amorphous SiO₂, at its (0001) face, is 0.64 eV (23%) under the median of 4 laboratories' measurements, which span 1.1 eV. For SiO₂ on the polar faces of 4H-SiC, the HSE06 barrier for electrons from the valence edge of 4H-SiC into amorphous SiO₂, at its (0001) face, is 0.72 eV (12%) under one laboratory's measurement."}], "members": [{"member": "no added charge", "note": "It breaks C2–H283. It forms O256–H283.", "HSE06": 0.13, "HISS": 0.22, "r²SCAN": 0.12, "RPBE": 0.06}, {"member": "+1", "note": "It breaks C2–H283. It forms O266–H283. In r²SCAN another route's end, with the products placed otherwise, lies 0.56 eV under this one's, so the barrier from there is that much higher.", "HSE06": 0.57, "HISS": 0.81, "r²SCAN": 0.32}], "agreement": {"margin": 0.05, "all methods": {"on_each_member's_sign": {"agree": 2, "disagree": 0}, "on_each_pair's_order": {"agree": 1, "disagree": 0}}, "HISS against HSE06": {"on_each_member's_sign": {"agree": 2, "disagree": 0}, "on_each_pair's_order": {"agree": 1, "disagree": 0}, "mean_difference": 0.165, "mean_absolute_difference_as_percent_of_the_mean_size": 47.1, "mean_absolute_difference_in_changes_between_members_as_percent_of_their_mean_size": 34.1}, "r²SCAN against HSE06": {"on_each_member's_sign": {"agree": 2, "disagree": 0}, "on_each_pair's_order": {"agree": 1, "disagree": 0}, "mean_difference": -0.13, "mean_absolute_difference_as_percent_of_the_mean_size": 37.1, "mean_absolute_difference_in_changes_between_members_as_percent_of_their_mean_size": 54.5}}}, {"quantity": "the top's height over the separated reactants, with the site neutral, any molecule in the gas and any carrier at the band edge of 4H-SiC, in eV", "methods_and_checks": [{"for": ["no added charge"], "about": "Plane-wave PAW DFT, with waves that fade out about a cutoff of 510 eV and end at 561, the one k-point (¼, ¼, ¼) and 0.01 eV of Gaussian smearing. A learned potential proposed each route, and r²SCAN and HSE06 each relaxed its ends and its elastic band, unless a member's note says otherwise. The other hybrids are single points on HSE06's path, and the other functionals on r²SCAN's. Each member has its own lowest route, so the partner atoms can differ, as well as what the series changes. A route has a start and an end. Each is this route's own local minimum, with the reactants or the products side by side, and their lowest form can lie well under it. Against 10 measured activation energies of H₂'s reaction with dangling bonds and of the H's loss, with zero-point terms, HSE06 was 0.35 eV off on average (16% of their size). That missed our marks, but beat predicting no change between like cases. The others' mean misses were: HISS 0.36 eV (17%), r²SCAN 0.39 eV (18%). At the Si and Ge of a channel, its barriers counted from H₂ in the gas were on average 0.33 eV too low (21%), and its energies to free an H atom 0.48 eV too high (18%). Some of the measured barriers count from H₂ dissolved in the oxide, which could move that first error by 0.1 eV (6%) either way. Those are all in Si, SiGe, SiC or SiO₂, and no other material's, passivant's or step's energy was checked."}, {"for": ["+1"], "about": "Plane-wave PAW DFT, with waves that fade out about a cutoff of 510 eV and end at 561, the one k-point (¼, ¼, ¼) and 0.01 eV of Gaussian smearing. A learned potential proposed each route, and r²SCAN and HSE06 each relaxed its ends and its elastic band, unless a member's note says otherwise. The other hybrids are single points on HSE06's path, and the other functionals on r²SCAN's. Each member has its own lowest route, so the partner atoms can differ, as well as what the series changes. A route has a start and an end. Each is this route's own local minimum, with the reactants or the products side by side, and their lowest form can lie well under it. Against 10 measured activation energies of H₂'s reaction with dangling bonds and of the H's loss, with zero-point terms, HSE06 was 0.35 eV off on average (16% of their size). That missed our marks, but beat predicting no change between like cases. The others' mean misses were: HISS 0.36 eV (17%), r²SCAN 0.39 eV (18%). At the Si and Ge of a channel, its barriers counted from H₂ in the gas were on average 0.33 eV too low (21%), and its energies to free an H atom 0.48 eV too high (18%). Some of the measured barriers count from H₂ dissolved in the oxide, which could move that first error by 0.1 eV (6%) either way. Those are all in Si, SiGe, SiC or SiO₂, and no other material's, passivant's or step's energy was checked. For SiO₂ on the polar faces of 4H-SiC, the HSE06 barrier for holes from 4H-SiC into amorphous SiO₂, at its (0001) face, is 0.64 eV (23%) under the median of 4 laboratories' measurements, which span 1.1 eV. For SiO₂ on the polar faces of 4H-SiC, the HSE06 barrier for electrons from the valence edge of 4H-SiC into amorphous SiO₂, at its (0001) face, is 0.72 eV (12%) under one laboratory's measurement."}], "members": [{"member": "no added charge", "note": "It breaks C2–H283. It forms O256–H283.", "HSE06": 2.71, "HISS": 2.92, "r²SCAN": 2.66, "RPBE": 2.55}, {"member": "+1", "note": "It breaks C2–H283. It forms O266–H283. In r²SCAN another route's end, with the products placed otherwise, lies 0.56 eV under this one's, so the barrier from there is that much higher.", "HSE06": 2.25, "HISS": 2.23, "r²SCAN": 2.38}], "agreement": {"margin": 0.05, "all methods": {"on_each_member's_sign": {"agree": 2, "disagree": 0}, "on_each_pair's_order": {"agree": 1, "disagree": 0}}, "HISS against HSE06": {"on_each_member's_sign": {"agree": 2, "disagree": 0}, "on_each_pair's_order": {"agree": 1, "disagree": 0}, "mean_difference": 0.095, "mean_absolute_difference_as_percent_of_the_mean_size": 4.6, "mean_absolute_difference_in_changes_between_members_as_percent_of_their_mean_size": 50.0}, "r²SCAN against HSE06": {"on_each_member's_sign": {"agree": 2, "disagree": 0}, "on_each_pair's_order": {"agree": 1, "disagree": 0}, "mean_difference": 0.04, "mean_absolute_difference_as_percent_of_the_mean_size": 3.6, "mean_absolute_difference_in_changes_between_members_as_percent_of_their_mean_size": 39.1}}}]}